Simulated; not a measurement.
{"formula": "Hf2ZrNi4Bi2Sb2", "space_group": "I-42m", "property": "electric field gradients and quadrupole couplings", "method": {"name": "r²SCAN", "program": "our DFT code", "known_error": "In our tests on 74 crystals, 83 quadrupole couplings of various elements lay typically 10% from the measured ones, and within 25% four times in five, though small ones can be far off."}, "notes": ["The gradients are for atoms at rest. Vzz is the tensor's principal value of largest size. A coupling is the size of eQVzz/h, for the isotope's tabulated quadrupole moment Q (Stone, IAEA, INDC(NDS)-0833, 2021, and for Bi arXiv:2503.19488). The gradients are calculated with harder PAW data than usual, which can change the gradients at elements other than Bi by about a tenth.", "Spin–orbit coupling is left out, which can move the gradients at and beside Hf, Bi and Sb. In our tests it moved some heavy elements' by next to nothing, and Bi's in Bi₂Se₃ by over half.", "The gradient at Ni is less sure than the known error says. In our repeats of gradients over 0.3 × 10²¹ V/m² that passed our other checks, our DFT code's and VASP's sizes differed by over a quarter at 17 of 48 sites of Ni and 12 of 44 of Ir, against 4% of all others.", "The remaining notes are on the crystal's structure and ground state.", "Without spin–orbit coupling, the gap in r²SCAN of a compound of Pb, Bi or Po can be far wider than the real one, as it is in PbTe and Bi₂Te₃."], "structure": {"cell": {"a": 6.101, "c": 12.155}, "sites": [["Hf", "4d", 0, 0.5, 0.25], ["Zr", "2a", 0, 0, 0], ["Ni", "8i", 0.2383, 0.2383, 0.1342], ["Bi", "4c", 0, 0.5, 0], ["Sb", "4e", 0, 0, 0.2621]], "relaxed_in": "r²SCAN", "starting_structure": "a calculated one from the Open Quantum Materials Database"}, "values": {"sites": {"Hf": {"Vzz_1e21_V_per_m2": 2.14, "asymmetry": 0.0, "isotope": "177Hf", "quadrupole_coupling_size_MHz": 174, "highest_NQR_line_MHz": 37.3}, "Zr": {"Vzz_1e21_V_per_m2": -1.63, "asymmetry": 0.0, "isotope": "91Zr", "quadrupole_coupling_size_MHz": 6.93, "highest_NQR_line_MHz": 2.08}, "Ni": {"Vzz_1e21_V_per_m2": -3.09, "asymmetry": 0.31, "isotope": "61Ni", "quadrupole_coupling_size_MHz": 12.1, "highest_NQR_line_MHz": 6.15}, "Bi": {"Vzz_1e21_V_per_m2": 21.6, "asymmetry": 0.37, "Vzz_axis": "at right angles to c", "isotope": "209Bi", "quadrupole_coupling_size_MHz": 220, "highest_NQR_line_MHz": 36.3}, "Sb": {"Vzz_1e21_V_per_m2": -7.25, "asymmetry": 0.06, "isotope": "121Sb", "quadrupole_coupling_size_MHz": 95.2, "highest_NQR_line_MHz": 28.5}}}, "ground_state": {"method": "r²SCAN", "program": "our DFT code", "energy_above_hull_meV_per_atom": 0, "magnetic_order": "none"}, "notes_on_the_results": {"notes": ["By Löwdin's projections, Bi's p orbital along the axis of Vzz holds 1.23 electrons, and the two across it 1.27 each on average. These counts move charge from anions to cations, so they compare only between sites with like neighbours, and to about 0.03 electron. In our tests an imbalance of under 0.2 electron followed the gradient poorly."]}, "run_times": {"this_property": ["Our DFT code, r²SCAN single point with electric field gradients (11 atoms, 200 k-points, 800 eV cutoff): 85 s on 4 vCPUs (AMD EPYC).", "Our DFT code, r²SCAN single point (11 atoms, 200 k-points): 42 s on 4 vCPUs (AMD EPYC).", "Together these used 8.5 vCPU-minutes."]}}